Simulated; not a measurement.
{"formula": "SrLa2Se4", "space_group": "Cmcm", "property": "relaxed structure and formation energy", "method": {"name": "r²SCAN+rVV10", "program": "dft"}, "notes": ["A learned potential took the relaxation's first steps, and DFT finished it. No distortion of lower symmetry was looked for, except any that an order of spins or orbitals brings, so the crystal may be unstable against one.", "The hull is built from a list of measured and predicted phases of these elements, in the same method. Most of those were relaxed by a learned potential and then loosely by DFT, which in a few left the potential's cell as it was.", "A label such as Se1 counts that element's sites, in the structure's order.", "The formation energy is relative to fcc Sr (ferromagnetic in r²SCAN+rVV10, unlike the real metal; the moments lower that metal by about 8 meV per Sr atom), double hcp La and trigonal Se.", "The gap in r²SCAN+rVV10 is typically 20 to 30% too narrow, by our tests."], "structure": {"cell": {"a": 4.286, "b": 14.215, "c": 14.335}, "sites": [["Sr", "4c", 0, 0.1145, 0.25], ["La", "8f", 0, 0.3663, 0.0714], ["Se", "4a", 0, 0, 0], ["Se", "4c", 0, 0.463, 0.25], ["Se", "8f", 0, 0.2723, 0.6192]], "relaxed_in": "r²SCAN+rVV10", "before_relaxation": {"source": "a calculated one from the Alexandria database", "space_group": "Cmcm", "cell": {"a": 4.316, "b": 14.306, "c": 14.422}, "sites": [["Sr", "4c", 0, 0.1136, 0.25], ["La", "8f", 0, 0.3666, 0.0713], ["Se", "4a", 0, 0, 0], ["Se", "4c", 0, 0.4627, 0.25], ["Se", "8f", 0, 0.2712, 0.6185]]}}, "values": {"formation_energy_eV_per_atom": -2.3, "energy_above_hull_meV_per_atom": 82, "cohesive_energy_eV_per_atom": 5.33, "band_gap_eV": 1.63, "gap_is_direct": false, "least_direct_gap_eV": 1.77, "density_g_per_cm3": 5.18, "volume_Å3_per_atom": 31.19, "magnetic_order": "none", "dimensions_of_bonding": 3, "is_polar": false, "nearest_neighbours_Å": {"La–Se": 2.91, "Sr–Se": 3.04}, "neighbours": {"Sr": "8 Se (2 at 3.04, 4 at 3.27 and 2 at 3.94 Å)", "La": "6 Se (1 at 2.91, 2 at 2.99 and 3 at 3.04 Å) [LaSe₆ octahedron, angles 85 to 96°]", "Se1": "4 La at 3.04 Å and 2 Sr at 3.94 Å", "Se2": "2 La at 2.91 Å and 2 Sr at 3.04 Å", "Se3": "3 La (2 at 2.99 and 1 at 3.04 Å) and 2 Sr at 3.27 Å"}, "lowest_mixture_of_other_formulas": [{"formula": "La2Se3", "space_group": "Pnma", "share_of_atoms": 0.714, "formation_energy_eV_per_atom": -2.356, "structure_is_by_analogy": true}, {"formula": "SrSe", "space_group": "Fm-3m", "share_of_atoms": 0.286, "formation_energy_eV_per_atom": -2.388, "structure_is_from": "the Materials Project"}], "energy_above_that_mixture_meV_per_atom": 65}, "notes_on_the_results": {"notes": ["Through its 8 Se, Sr shares faces with 2 Sr, edges with 10 La, and corners with 2 Sr and 4 La. Through its 6 Se, La shares edges with 5 Sr and 5 La, and corners with 2 Sr and 3 La (La–Se–La 124 to 180°).", "The crystal lies 82 meV per atom above another structure of this formula, one from the Materials Project in space group I-42d. That structure has a formation energy of −2.382 eV per atom and 27.1 Å³ per atom, and is listed with 14 atoms in its primitive cell. On its own mesh of k-points, that structure's gap is 2.2 eV in r²SCAN+rVV10.", "No moments survive from a start with parallel spins.", "The band gap is indirect, from Γ to the zone-boundary point k = (0, 1, 0). The least direct gap lies at the zone-boundary point k = (0, 1, 0). Here k is in the reciprocal axes of the conventional cell."], "on_the_method": {"known_error": "On compounds with a large volume per atom in our tests, it missed measured formation enthalpies by 0.06 eV per atom and volumes by 1.7% on average. Its competing phases and elements may have used any of our builds. Put on one zero, their energies agreed within 0.13 meV per atom in nine of ten, but about one magnetic run in fifty ended in another state."}}, "run_times": {"relaxation_and_ground_state": ["The learned potential PET-MAD, first guess at the structure, which DFT may not use (14 atoms): 11 s on 4 vCPUs (AMD EPYC).", "r²SCAN+rVV10 single point, 2 runs (14 atoms): 21 s (24 k-points, spin-polarised) and 24 s (96 k-points) on 4 vCPUs (AMD EPYC).", "r²SCAN+rVV10 relaxation (14 atoms, 24 k-points, 5 steps): 8 s on 16 vCPUs (AMD EPYC).", "r²SCAN+rVV10 single point with band energies (14 atoms, 24 k-points, bands at 60 k-points): 15 s on 16 vCPUs (AMD EPYC).", "r²SCAN+rVV10 single point with band energies, 2 runs (14 atoms, 24 k-points): 21 s (bands at 10 k-points) and 22 s (bands at 11 k-points) on 4 vCPUs (AMD EPYC).", "Together these used 13 vCPU-minutes."]}}